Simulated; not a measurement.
{"subject": "Diffusion of one Ti adatom on monolayer WSe₂", "series": ["Adatoms on monolayer WSe₂, in which the adatom changes", "Ti adatoms on free-standing monolayers, in which the monolayer changes"], "substrate": "The cell has W₁₆Se₃₂ and one adatom, in 13.20 × 13.20 Å at 60°, and is 18.8 Å high. The sheet is free-standing, with no atom held, and its unstrained r²SCAN+rVV10 lattice constant is 3.299 Å. The clean slab was relaxed in each semilocal method, also from one random shake, which found nothing lower by over 0.02 eV.", "method": {"r²SCAN+rVV10": "Plane-wave PAW in the DFT code, with a cutoff of 450 eV (the middle of a smooth one), 2 × 2 k-points centred on Γ, Gaussian smearing of 0.01 eV extrapolated to zero, and a dipole correction. Spin is collinear, with a free moment. Each site and saddle is converged to 0.03 eV/Å on DFT's own forces, and each saddle's DFT curvature along its path is negative or nearly zero, unless a doubt says otherwise. Forces had an SCF tolerance of 1e-6 eV an atom, which is looser than the default. Each energy had the default, and the program's search for lower electronic states.", "rev-vdW-DF2": "Converged in the same way at its own lattice constant (+0.2%), with a cutoff of 420 eV. Its points began at r²SCAN+rVV10's, and it had no search of its own for other sites or paths.", "PBEsol": "Converged in the same way at its own lattice constant (-0.9%), with a cutoff of 420 eV. Its points began at r²SCAN+rVV10's, and it had no search of its own for other sites or paths.", "HSE06+D3(BJ)": "Single points on r²SCAN+rVV10's structures, at 420 eV, with the search for lower electronic states. D3 has its published weights, under which its coefficients can jump along a path, so the barriers are HSE06's without it. Only each route's highest saddle was repeated.", "search": "The learned potential PET-MAD-S v1.6.0 and then PET-OMat-S v1.0.0, corrected to this case's 42 r²SCAN+rVV10 points, proposed the structures. From 6 unlike places it found 2 sites and traced 2 paths between sites. Exchange with the surface's atoms isn't covered. Every energy here is DFT's, but which sites a saddle joins, and the stability of each point in other directions, rest on that corrected potential.", "left_out": "The energies have no zero-point or thermal part, and no spin–orbit coupling. The cell is neutral, and the surface has no defects but those named."}, "known_errors": ["Against 87 measured barriers on flat faces, mostly of metals, r²SCAN+rVV10's median error is 26% (0.08 eV), more often too high than too low, which misses our mark of 20%. Between cases that share an adatom or a substrate and differ by over 0.1 eV, it has the right order in 169 of 186 pairs, with a mean error of 47% of the mean difference. The measurements have errors too, and those of different laboratories sometimes differ severalfold. Only 9 of them aren't on metals (Ge(001), Si(001), TiO2(110), graphene), and there the median error is 31% (0.09 eV), or 26% in PBEsol.", "Against 26 measured adsorption energies of metal atoms, nearly all on metals, r²SCAN+rVV10's median error is 26% (0.53 eV; always guessing the measured median gives 15%), and it binds too strongly in 21. That misses our mark of 10%.", "A harder search from other starts, begun on another potential, was made for 10 random cases of this sort. It changed 1 of 8 barriers by over 0.03 eV (+0.03 eV), and 1 more had a value in only one of the searches. Rearranged structures are only met by chance, and it met one over 0.1 eV below the usual search's lowest in none of those cases. In one its lowest site was 0.4 eV (15%) higher.", "In 5 random cases on sheets, a wider cell changed barriers by a mean of 0.01 eV (2% of their mean size) and at most 0.02 eV, and adsorption energies by a mean of 0.03 eV (1% of their mean size) and at most 0.08 eV. In 1 case the larger cell gave no barrier."], "meanings": "An adsorption energy is from the clean slab and the free atom, and is negative where the atom binds. A barrier for hopping is the highest saddle on the lowest route that was found from the adatom's lowest site to a copy of it, less that site's energy. A structure counts as rearranged, and not as a site, if an atom of the slab has left its place, or if the adatom lies over 2 Å below where it would touch the slab from above (by covalent radii).", "doubts": ["Some of these results are doubtful; see the notes after them."], "energies_eV": {"barrier for hopping, in the easiest direction": {"r²SCAN+rVV10": 0.294, "HSE06": 0.208}, "adsorption energy": {"r²SCAN+rVV10": -1.541, "HSE06+D3(BJ)": -1.546}}, "agreement_between_methods": ["The barrier for hopping spans 0.350 eV among these 4 methods, or 96% of their mean size.", "They agree on the sign of each energy that more than one of them gives."], "rates_per_second": {"about": "At 25, 100, 250 and 400 °C, for crossing one copy of that saddle from the site that its barrier counts from, by transition-state theory with no tunnelling or recrossing. Every method takes r²SCAN+rVV10's prefactors, which treat the adatom alone, on a held slab, as a quantum harmonic oscillator. The prefactors haven't been checked against measurements, and an error of 0.1 eV in a barrier changes a rate 49-fold at 25 °C and 5.6-fold at 400 °C.", "hopping, in the easiest direction": {"prefactor": "1.2e13, 1.2e13, 1.2e13, 1.2e13 (from vibrations of 3.7, 4.3 and 5.0 THz at the site, and 1.6 and 4.2 THz across the saddle)", "r²SCAN+rVV10": "1.3e8, 1.3e9, 1.7e10, 7.3e10", "rev-vdW-DF2": "1.8e6, 4.3e7, 1.5e9, 1.1e10", "PBEsol": "4.4e3, 3.4e5, 4.9e7, 7.7e8", "HSE06": "3.6e9, 1.8e10, 1.2e11, 3.2e11", "fastest_over_slowest": "8.2e5, 5.3e4, 2.4e3, 4.2e2"}}, "routes_in_r²SCAN+rVV10": {"barrier for hopping, in the easiest direction": "Routes of this height span the whole plane. On the corrected potential one of them has 1 move, of 3.3 Å, and advances by (-3.3, 0.0) Å."}, "sites_and_saddles_in_r²SCAN+rVV10": {"lowest site": {"place": "the site above W", "nearest_neighbours_A": "1 Se at 2.55, 2 Se at 2.58, 1 W at 3.30", "height_over_the_clean_slab's_outermost_atom_A": 1.69, "most_displaced_atom_of_the_slab": "Se, by 0.12 Å", "adatom's_Bader_charge_e": 0.81, "adatom's_Hirshfeld_moment_muB": 2.61, "cell's_moment_muB": 4.0, "highest_filled_and_lowest_empty_level_at_the_sampled_k_points_from_the_vacuum_eV": {"r²SCAN+rVV10": [-3.74, -3.32], "HSE06+D3(BJ)": [-3.63, -2.96]}, "atoms_around_the_adatom_A": "Ti 0.00 0.00 0.00; Se 0.00 -1.97 -1.62; Se -1.68 1.04 -1.65; Se 1.68 1.04 -1.65; W 0.00 0.03 -3.30; Se 3.31 -1.87 -1.67; Se -3.31 -1.87 -1.67"}, "saddle of the hop": {"energy_over_the_lowest_site_eV": 0.294, "place": "0.7 Å from a hexagon's centre", "nearest_neighbours_A": "1 Se at 2.69, 1 Se at 2.70", "height_over_the_clean_slab's_outermost_atom_A": 2.12, "most_displaced_atom_of_the_slab": "W, by 0.03 Å", "adatom's_Bader_charge_e": 0.58, "adatom's_Hirshfeld_moment_muB": 3.05, "cell's_moment_muB": 4.0, "highest_filled_and_lowest_empty_level_at_the_sampled_k_points_from_the_vacuum_eV": {"r²SCAN+rVV10": [-3.8, -3.2], "HSE06+D3(BJ)": [-3.7, -2.94]}, "adatom's_rough_share_of_the_motion_along_the_path": 0.97, "atoms_around_the_adatom_A": "Ti 0.00 0.00 0.00; Se 1.63 -0.24 -2.13; Se -1.63 -0.24 -2.13; Se 0.00 2.58 -2.10; Se 0.00 -3.11 -2.11; W 0.00 -1.22 -3.81"}, "other site 1": {"energy_over_the_lowest_site_eV": 0.25, "place": "a hexagon's centre", "nearest_neighbours_A": "3 Se at 2.78", "height_over_the_clean_slab's_outermost_atom_A": 2.05, "most_displaced_atom_of_the_slab": "Se, by 0.03 Å", "adatom's_Bader_charge_e": 0.6, "adatom's_Hirshfeld_moment_muB": 3.0, "cell's_moment_muB": 4.0, "highest_filled_and_lowest_empty_level_at_the_sampled_k_points_from_the_vacuum_eV": {"r²SCAN+rVV10": [-3.79, -3.19]}, "atoms_around_the_adatom_A": "Ti 0.00 0.00 0.00; Se 0.00 1.88 -2.05; Se -1.62 -0.94 -2.05; Se 1.63 -0.94 -2.05; W -1.66 0.96 -3.73; W 1.66 0.96 -3.73; W 0.00 -1.92 -3.73"}}, "clean_surface": {"band_edges_on_a_Γ_centred_3x3_mesh_from_the_vacuum_eV": {"r²SCAN+rVV10": [-5.35, -3.64], "HSE06+D3(BJ)": [-5.48, -3.44]}, "the_same_at_the_k_points_of_the_adatom's_runs,_which_can_miss_the_edges": {"r²SCAN+rVV10": [-5.51, -3.41], "HSE06+D3(BJ)": [-5.66, -3.18]}}, "free_atom": {"moment_muB": {"r²SCAN+rVV10": 4.0, "rev-vdW-DF2": 3.5, "PBEsol": 4.0, "HSE06+D3(BJ)": 2.0}, "note": "Each is that method's lowest state, while the real atom has 2 unpaired electrons (by ASE's table)."}, "notes_on_the_results": {"doubts": ["The search in r²SCAN+rVV10 ended with a site or path that DFT hadn't converged and that might change a barrier."]}, "run_times": ["r²SCAN+rVV10 scan of a sheet's lattice constant in the DFT code (3 atoms): 15 s on 8 vCPUs (AMD EPYC).", "r²SCAN+rVV10 relaxation of a clean slab (48 atoms): 190 s on 16 vCPUs (AMD EPYC).", "search for sites and paths on the learned potential PET-MAD-S v1.6.0 (49 atoms): 91 s on 8 vCPUs (AMD EPYC).", "r²SCAN+rVV10 single points that steer the search in the DFT code, 4 runs (49 atoms): 250 to 844 s each on 16 vCPUs (AMD EPYC, Intel Xeon, Intel Xeon 6975P-C).", "search for sites and paths on the learned potential PET-OMat-S v1.0.0, corrected to the DFT points so far, 5 runs (49 atoms): 65 to 125 s each on 8 vCPUs (AMD EPYC).", "r²SCAN+rVV10 points that settle a minimum, and its search for lower states, in the DFT code, 2 runs (49 atoms): 669 to 1,859 s each on 16 vCPUs (Intel Xeon).", "r²SCAN+rVV10 points that settle a saddle, and its search for lower states, in the DFT code, 3 runs (49 atoms): 782 to 959 s each on 16 vCPUs (AMD EPYC, Intel Xeon).", "r²SCAN+rVV10 single point of a clean slab, with the search for lower states, in the DFT code (48 atoms): 168 s on 16 vCPUs (AMD EPYC).", "r²SCAN+rVV10 states of a free atom in the DFT code (1 atoms): 146 s on 8 vCPUs (AMD EPYC).", "r²SCAN+rVV10 single point of a clean slab, for its band edges, in the DFT code (48 atoms): 8 s on one H200.", "r²SCAN+rVV10 single points for the adatom's vibrations in the DFT code, 2 runs (49 atoms): 289 to 297 s each on 16 vCPUs (AMD EPYC).", "rev-vdW-DF2 scan of a sheet's lattice constant in the DFT code (3 atoms): 22 s on 8 vCPUs (AMD EPYC).", "rev-vdW-DF2 relaxation of a clean slab, 2 runs (48 atoms): 28 to 226 s each on 16 vCPUs (Intel Xeon).", "rev-vdW-DF2 single point of a clean slab, with the search for lower states, in the DFT code (48 atoms): 161 s on 16 vCPUs (Intel Xeon).", "rev-vdW-DF2 states of a free atom in the DFT code (1 atoms): 72 s on 8 vCPUs (AMD EPYC).", "rev-vdW-DF2 points that settle a minimum, and its search for lower states, in the DFT code, 2 runs (49 atoms): 145 to 400 s each on 16 vCPUs (AMD EPYC).", "rev-vdW-DF2 points that settle a saddle, and its search for lower states, in the DFT code (49 atoms): 266 s on 16 vCPUs (AMD EPYC).", "PBEsol scan of a sheet's lattice constant in the DFT code (3 atoms): 18 s on 8 vCPUs (AMD EPYC).", "PBEsol relaxation of a clean slab, 2 runs (48 atoms): 20 to 72 s each on 16 vCPUs (AMD EPYC, Intel Xeon).", "PBEsol single point of a clean slab, with the search for lower states, in the DFT code (48 atoms): 121 s on 16 vCPUs (Intel Xeon).", "PBEsol states of a free atom in the DFT code (1 atoms): 24 s on 8 vCPUs (AMD EPYC).", "PBEsol points that settle a minimum, and its search for lower states, in the DFT code, 2 runs (49 atoms): 140 to 418 s each on 16 vCPUs (AMD EPYC, Intel Xeon).", "PBEsol points that settle a saddle, and its search for lower states, in the DFT code (49 atoms): 186 s on 16 vCPUs (AMD EPYC).", "HSE06+D3(BJ) single point of a clean slab, with the search for lower states, in the DFT code (48 atoms): 1,375 s on 32 vCPUs (AMD EPYC 9755).", "HSE06+D3(BJ) states of a free atom in the DFT code (1 atoms): 34 s on 8 vCPUs (AMD EPYC).", "HSE06+D3(BJ) single point of a clean slab, for its band edges, in the DFT code (48 atoms): 103 s on 32 vCPUs (AMD EPYC 9755).", "HSE06+D3(BJ) single points, with the search for lower states, in the DFT code (49 atoms): 136 s on one H100."]}